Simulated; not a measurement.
{"series": "Core levels after a step on amorphous InGaZnO₄ with 6.9 OH per nm²: first MEt₃ binds at O–H and loses Et as C₂H₆; and in this step the grafted group loses Et as C₂H₆ to another O–H", "what_changes": "the central atom M", "about": "These values are gathered from the members' own records, and the series may have further members that aren't given here. A pair of members is compared in the methods that have both. The methods disagree on it if two put it in opposite orders, each by more than any stated margin, and it's otherwise too close to tell if one is within that margin. Signs are counted likewise. A percentage is null where the mean size is within the margin. Agreement between methods doesn't show that they're right.", "quantities": [{"quantity": "C 1s binding energy from the clean face's vacuum level, in eV", "methods_and_checks": ["Plane-wave PAW DFT in VASP 6.6.1, as the difference of total energies with and without a core hole, corrected on a surface for the hole's periodic images. Each functional takes the same structure, which r²SCAN+rVV10 in our DFT code relaxed, mostly from a learned potential's proposal. Each element's binding energies are tied to one measured line, so the functionals' agreement on their size shows little, and it's their changes between members that test them. The runs have a frozen core, and on our test molecules r²SCAN's 2p shifts of Al, Si, P and S were on average 6 to 7% larger than all-electron PySCF's, by up to 0.6 eV, and some metals' were off by as large a share or more. A small shift whose initial- and final-state parts nearly cancel can be off by a larger one. A member with unlike atoms of an element gives the sort that its note names. Unless the quantity names an element, that atom can be of another element from one member to the next, as the one that binds comes first. Outside metals each face has its own zero, its vacuum level, so a change of binding energy between faces includes that of their potentials, and spectra wouldn't show it as it stands. Members can differ in their site and coverage, and their own records have the known errors."], "members": [{"member": "Al", "note": "1s of C in C2H5Al, bonded to 2 H, C and Al; its own record has a doubt; its sort is unchecked against measurements", "r²SCAN": 287.73, "HSE06": 287.79, "PBEsol": 287.86}, {"member": "Ga", "note": "1s of C in C2H5Ga, bonded to 2 H, C and Ga; its sort is unchecked against measurements", "r²SCAN": 288.74, "HSE06": 288.77, "PBEsol": 288.84}], "agreement": {"margin": 0.1, "all methods": {"on_each_member's_sign": {"agree": 2, "disagree": 0}, "on_each_pair's_order": {"agree": 1, "disagree": 0}}, "HSE06 against r²SCAN": {"on_each_member's_sign": {"agree": 2, "disagree": 0}, "on_each_pair's_order": {"agree": 1, "disagree": 0}, "mean_difference": 0.045, "mean_absolute_difference_as_percent_of_the_mean_size": 0.0, "mean_absolute_difference_in_changes_between_members_as_percent_of_their_mean_size": 3.0}, "PBEsol against r²SCAN": {"on_each_member's_sign": {"agree": 2, "disagree": 0}, "on_each_pair's_order": {"agree": 1, "disagree": 0}, "mean_difference": 0.115, "mean_absolute_difference_as_percent_of_the_mean_size": 0.0, "mean_absolute_difference_in_changes_between_members_as_percent_of_their_mean_size": 3.0}}}, {"quantity": "shift from the substrate's own line, of a surface atom that the species has changed, in eV", "methods_and_checks": ["Plane-wave PAW DFT in VASP 6.6.1, as the difference of total energies with and without a core hole, corrected on a surface for the hole's periodic images. Each functional takes the same structure, which r²SCAN+rVV10 in our DFT code relaxed, mostly from a learned potential's proposal. Each element's binding energies are tied to one measured line, so the functionals' agreement on their size shows little, and it's their changes between members that test them. The runs have a frozen core, and on our test molecules r²SCAN's 2p shifts of Al, Si, P and S were on average 6 to 7% larger than all-electron PySCF's, by up to 0.6 eV, and some metals' were off by as large a share or more. A small shift whose initial- and final-state parts nearly cancel can be off by a larger one. A member with unlike atoms of an element gives the sort that its note names. Unless the quantity names an element, that atom can be of another element from one member to the next, as the one that binds comes first. Outside metals each face has its own zero, its vacuum level, so a change of binding energy between faces includes that of their potentials, and spectra wouldn't show it as it stands. Members can differ in their site and coverage, and their own records have the known errors."], "members": [{"member": "Al", "note": "1s of surface O bonded to Ga, and to Al of the species; its own record has a doubt; its sort is unchecked against measurements", "r²SCAN": -0.14, "HSE06": -0.19, "PBEsol": -0.14}, {"member": "Ga", "note": "1s of surface O bonded to Ga and In, and to Ga of the species; its sort is unchecked against measurements", "r²SCAN": 0.66, "HSE06": 0.71, "PBEsol": 0.69}], "agreement": {"margin": 0.1, "all methods": {"on_each_member's_sign": {"agree": 2, "disagree": 0}, "on_each_pair's_order": {"agree": 1, "disagree": 0}}, "HSE06 against r²SCAN": {"on_each_member's_sign": {"agree": 2, "disagree": 0}, "on_each_pair's_order": {"agree": 1, "disagree": 0}, "mean_difference": 0.0, "mean_absolute_difference_as_percent_of_the_mean_size": 12.5, "mean_absolute_difference_in_changes_between_members_as_percent_of_their_mean_size": 12.5}, "PBEsol against r²SCAN": {"on_each_member's_sign": {"agree": 2, "disagree": 0}, "on_each_pair's_order": {"agree": 1, "disagree": 0}, "mean_difference": 0.015, "mean_absolute_difference_as_percent_of_the_mean_size": 3.7, "mean_absolute_difference_in_changes_between_members_as_percent_of_their_mean_size": 3.7}}}]}